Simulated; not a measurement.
{"formula": "SrCu2Sb2", "space_group": "P4/nmm", "property": "relaxed structure and formation energy", "method": {"name": "r²SCAN", "program": "dft", "known_error": "On compounds other than oxides and halides in our tests, it missed measured formation enthalpies by 0.06 eV per atom and volumes by 1.6% on average."}, "notes": ["A learned potential took the relaxation's first steps, and DFT finished it. No distortion of lower symmetry was looked for, except any that an order of spins or orbitals brings, so the crystal may be unstable against one.", "The values with spin–orbit coupling rest on a further run, with no atom moved. All the others leave it out.", "The hull is built from a list of measured and predicted phases of these elements, in the same method. Most of those were relaxed by a learned potential and then loosely by DFT, which in a few left the potential's cell as it was.", "In our tests the cohesive energies of 22 transition metals missed by 0.4 eV per atom on average, and a compound carries its elements' errors in proportion.", "The states at the Fermi level are averaged over about 0.1 eV.", "A label such as Cu1 counts that element's sites, in the structure's order."], "caution": "Some of these results are doubtful; see the notes after them.", "structure": {"origin_choice": 2, "cell": {"a": 4.557, "c": 10.798}, "sites": [["Sr", "2c", 0.25, 0.25, 0.2372], ["Cu", "2a", 0.75, 0.25, 0], ["Cu", "2c", 0.25, 0.25, 0.6328], ["Sb", "2b", 0.75, 0.25, 0.5], ["Sb", "2c", 0.25, 0.25, 0.8708]], "relaxed_in": "r²SCAN", "before_relaxation": {"source": "a calculated one from the Materials Project", "space_group": "P4/nmm", "origin_choice": 2, "cell": {"a": 4.566, "c": 10.759}, "sites": [["Sr", "2c", 0.25, 0.25, 0.2366], ["Cu", "2a", 0.75, 0.25, 0], ["Cu", "2c", 0.25, 0.25, 0.6329], ["Sb", "2b", 0.75, 0.25, 0.5], ["Sb", "2c", 0.25, 0.25, 0.8715]]}}, "values": {"formation_energy_eV_per_atom": -0.503, "energy_above_hull_meV_per_atom": 0, "cohesive_energy_eV_per_atom": 3.44, "band_gap_eV": 0.0, "states_at_fermi_level_per_eV_per_atom": 0.29, "unenhanced_sommerfeld_coefficient_mJ_per_K2_per_mol_of_atoms": 0.68, "density_g_per_cm3": 6.79, "volume_Å3_per_atom": 22.43, "magnetic_order": "none", "formation_energy_with_spin_orbit_eV_per_atom": -0.501, "band_gap_with_spin_orbit_eV": 0.0, "states_at_fermi_level_with_spin_orbit_per_eV_per_atom": 0.29, "dimensions_of_bonding": 3, "is_polar": false, "nearest_neighbours_Å": {"Cu–Sb": 2.57, "Sr–Sb": 3.43}, "neighbours": {"Sr": "8 Sb (4 at 3.43 and 4 at 3.64 Å) and 8 Cu (4 at 3.43 and 4 at 3.52 Å) [1 more Sb at 3.96 Å]", "Cu1": "4 Sb at 2.67 Å, 4 Cu at 3.22 Å and 4 Sr at 3.43 Å", "Cu2": "5 Sb (1 at 2.57 and 4 at 2.69 Å) and 4 Sr at 3.52 Å", "Sb1": "4 Cu at 2.69 Å, 4 Sb at 3.22 Å and 4 Sr at 3.64 Å [distorted cuboctahedron]", "Sb2": "5 Cu (1 at 2.57 and 4 at 2.67 Å) and 4 Sr at 3.43 Å [1 more Sr at 3.96 Å]"}, "lowest_mixture_of_other_formulas": [{"formula": "SrCuSb", "space_group": "P6_3/mmc", "share_of_atoms": 0.6, "formation_energy_eV_per_atom": -0.835, "structure_is_from": "the Materials Project"}, {"formula": "Cu", "share_of_atoms": 0.2}, {"formula": "Sb", "share_of_atoms": 0.2}], "energy_above_that_mixture_meV_per_atom": -2}, "measured": ["The measured Debye temperature is 234 K, from the low-temperature heat capacity, on a single crystal (Anand et al., arXiv:1112.2722, 2011).", "The measured heat capacity is about 24.8 J/(K·mol of atoms), at 300 K, by relaxation calorimetry (Anand et al., arXiv:1112.2722, 2011).", "The measured Sommerfeld coefficient is 3.9 mJ/K² per mole of formula units, below 3.5 K, by relaxation calorimetry, on a single crystal (Anand et al., arXiv:1112.2722, 2011).", "Measured: Sommerfeld coefficient 0.78 mJ/(K² mol of atoms) (below 3.5 K, by relaxation calorimetry, on a single crystal)."], "notes_on_the_results": {"notes": ["The formation energy is relative to fcc Sr (ferromagnetic in r²SCAN, unlike the real metal; the moments lower it by about 8 meV per atom), fcc Cu and rhombohedral Sb.", "Learned potentials relaxed some other structures of this formula and put them higher, and DFT didn't calculate them, so one may still be lower. The nearest is in space group I4/mmm, and is estimated to lie about 35 meV per atom higher.", "The relaxed crystal is itself among the listed phases, one from the Materials Project, and the Materials Project or the COD lists a sample in its space group.", "No lower state came from starting with parallel or opposed spins.", "Its electrons could fill whole bands, but these overlap the next by at least 1.07 eV."]}, "run_times": {"relaxation_and_ground_state": ["r²SCAN single point, 8 runs: from 14 s (10 atoms, 144 k-points, light settings) to 96 s (20 atoms, 72 k-points, spin-polarised, light settings) on 4 vCPUs (Intel Xeon), summing to 7.1 min.", "r²SCAN single point, 2 runs (20 atoms, 72 k-points, spin-polarised, light settings): 21 to 78 s each on 16 vCPUs.", "r²SCAN relaxation (10 atoms, 192 k-points, 4 steps): 21 s on 16 vCPUs (Intel Xeon).", "r²SCAN single point with band energies (10 atoms, 196 k-points, bands at 121 k-points): 8 s on 16 vCPUs (AMD EPYC).", "r²SCAN single point with density of states (10 atoms, 147 k-points, 1,176-point k-mesh for the density of states): 16 s on 16 vCPUs (Intel Xeon).", "r²SCAN+SOC single point with density of states (10 atoms, 147 k-points, 1,176-point k-mesh for the density of states): 4.2 min on 16 vCPUs (Intel Xeon).", "Together these used 2.2 vCPU-hours."]}}